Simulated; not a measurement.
{"formula": "Cs5AsP4Se12", "space_group": "P4_2/m", "property": "effective masses", "method": {"name": "r²SCAN+rVV10 without spin–orbit coupling or phonons, as the bare bands' conductivity masses, averaged over each edge's carriers at 300 K", "program": "The DFT code and BoltzTraP2 26.3.1", "known_error": "In our tests against HSE06 with spin–orbit coupling, r²SCAN's mean masses were 8% off for the electrons of 12 semiconductors and 13% off for the holes of nine, which were mostly too light."}, "notes": ["A carrier's mass is the harmonic mean over directions.", "The distance to the next band is the least at one k-point, among the states within 0.1 eV of the edge.", "The remaining notes are on the crystal's structure and ground state.", "The gap in r²SCAN+rVV10 is typically 20 to 30% too narrow, by our tests."], "values": {"electron_mass_mₑ": 2.7, "electron_masses_by_direction_mₑ": {"in the ab plane": 14, "along c": 1.0}, "electron_density_of_states_mass_mₑ": 3.8, "effective_density_of_conduction_states_at_300_K_per_cm3": 1.8e+20, "conduction_bottom_at": "M", "distance_to_the_next_conduction_band_eV": 0.0, "hole_mass_mₑ": 2.0, "hole_masses_by_direction_mₑ": {"in the ab plane": 5.5, "along c": 0.87}, "hole_density_of_states_mass_mₑ": 2.1, "effective_density_of_valence_states_at_300_K_per_cm3": 7.8e+19, "valence_top_at": "Γ", "distance_to_the_next_valence_band_eV": 0.05}, "structure": {"cell": {"a": 13.827, "c": 7.556}, "sites": [["Cs", "2a", 0, 0, 0], ["Cs", "4j", 0.3222, 0.341, 0], ["Cs", "4j", 0.3236, 0.9689, 0], ["As", "2c", 0, 0.5, 0], ["P", "4j", 0.1155, 0.7452, 0], ["P", "4j", 0.2039, 0.6066, 0], ["Se", "4j", 0.0349, 0.3091, 0], ["Se", "4j", 0.3555, 0.6331, 0], ["Se", "8k", 0.1485, 0.5263, 0.2332], ["Se", "8k", 0.1526, 0.8206, 0.2418]], "relaxed_in": "r²SCAN+rVV10", "starting_structure": "a measured one from the Crystallography Open Database"}, "ground_state": {"method": "r²SCAN+rVV10", "program": "dft", "energy_above_hull_meV_per_atom": 0, "magnetic_order": "none"}, "run_times": {"this_property": ["r²SCAN+rVV10 single point with band energies, 5 runs (44 atoms, 8 k-points): from 23 s (bands at 12 k-points) to 8.1 min (bands at 320 k-points) on 16 vCPUs (Intel Xeon), summing to 20 min.", "BoltzTraP2, band interpolation and Boltzmann transport (44 atoms, 13 bands, 172 irreducible k-points): 3 s on 4 vCPUs (AMD EPYC).", "Together these used 5.3 vCPU-hours."]}}